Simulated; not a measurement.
{"formula": "MnFe3Co4", "space_group": "P4/mmm", "property": "optical response and colour of a metal", "method": {"name": "r²SCAN", "program": "dft", "known_error": "In our tests on 21 metals, its reflectance near 633 nm missed the measured one by 4 percentage points in the median, but by 19 to 28 in copper, TiN and AuAl₂, and in an earlier test by 38 in VN."}, "notes": ["The spectrum is that of independent particles, without local fields or spin–orbit coupling. The free electrons' damping isn't calculated, but taken as 0.1 eV. The transitions between bands are smeared by 0.1 eV, and their lifetimes, which would smooth peaks and dips, are left out.", "A reflectance is a flat surface's at normal incidence, and the colour is that of its mirror reflection in daylight. They and ε are means over polarisations. The film is free-standing and has that mean ε, and the sunlight is AM1.5G. The sphere is far smaller than the wavelength, and a value for a range is a mean over photon energy. The dip is the lowest clear local minimum from 390 to 750 nm, and its place is only rough.", "These are the figures of the magnetic order that is given, and can change much with that order. The plasma energy and colour can be far off if the moments are false.", "The lowest plasmon is taken as the first energy at which ε₁ rises through zero with an ε₂ under 2, or under 5 if that zero is sharp. The strongest peak of energy loss can lie far higher. Over 8 eV ε₁ often grazes zero, so the plasmon can be many eV wide, and another zero could have counted. Its energy hasn't been tested against measurement.", "The remaining notes are on the crystal's structure and ground state.", "r²SCAN can give a metal moments that are too large, or that the real one lacks, and can choose the wrong order."], "values": {"unscreened_plasma_energy_of_free_electrons_eV": 5.5, "least_unscreened_plasma_energy_over_polarisations_eV": 5.43, "polarisation_of_plasmon_and_onset": "none, as they are those of the mean ε", "lowest_plasmon_eV": 8.92, "interband_onset_eV": null, "reflectance_percent": {"450 nm": 55, "550 nm": 53, "633 nm": 56, "650 nm": 56}, "permittivity_at_633_nm": {"ε1": 0.93, "ε2": 23}, "dip_in_reflectance": {"wavelength_nm": 520, "reflectance_percent": 53}, "interband_ε2": {"0.5 eV": 15, "0.75 eV": 12, "1 eV": 15, "1.25 eV": 25, "1.5 eV": 30, "2 eV": 23, "3 eV": 19, "5 eV": 5.4}, "colour_CIELAB": {"L*": 78, "a*": 2, "b*": -1, "C*": 3}, "sunlight_absorbed_by_an_opaque_piece_percent": 41, "daylight_through_a_10_nm_film_percent": 20, "width_of_hyperbolic_range_eV": 0.0, "absorption_of_a_small_sphere_in_water_um2_per_um3": {"400 to 700 nm": 12, "700 to 1350 nm": 5.2}, "mean_interband_ε2_from_800_to_2500_nm": 19}, "structure": {"cell": {"a": 4.022, "c": 5.69}, "sites": [["Mn", "1a", 0, 0, 0], ["Fe", "1b", 0, 0, 0.5], ["Fe", "1c", 0.5, 0.5, 0], ["Fe", "1d", 0.5, 0.5, 0.5], ["Co", "4i", 0, 0.5, 0.2547]], "relaxed_in": "r²SCAN", "starting_structure": "a calculated one from the Alexandria database"}, "ground_state": {"method": "r²SCAN", "program": "dft", "energy_above_hull_meV_per_atom": 0, "magnetic_order": "ferromagnetic"}, "notes_on_the_results": {"notes": ["The free electrons' plasma energy is 5.50 eV (5.4 across c and 5.6 along c). The mean ε₁ first rises through zero at 1.02 eV, but with an ε₂ of 19 that is too damped to count as a plasmon. The lowest zero that is sharp, or has little loss, is the plasmon at 8.92 eV.", "Up to 8 eV, the mean ε₂ of the transitions between bands has local peaks of 31 at 1.4 eV and 5.3 at 7.8 eV. It is already over 1 at 0.3 eV, the lowest energy that is looked at, so no onset is given. A clear window, in which it stays under 1 just above the plasmon, is looked for only where the plasmon lies under 5 eV.", "At 633 nm, by axis, ε is 2.1 + 23i across c and −1.4 + 24i along c. Depending on the polarisation, it reflects 55% across c and 58% along c, a contrast of 3 points.", "Between 0.5 and 5 eV, a small sphere of it in water absorbs with its most prominent peak at 0.98 eV, where its cross-section for each volume is 5.9 μm² per μm³ and ε is −4.2 + 17i for the polarisation that absorbs most. By 5 eV that cross-section has risen further, to 91. The sphere's plasmon needs ε₁ near −3.5 and a small ε₂.", "From 1.85 eV to 2.13 eV, ε₁ is negative for one polarisation and positive for another, and that is the widest of several such stretches. But to count as hyperbolic it has to be larger in size than ε₂ in both, and no such range is 0.05 eV wide. Within that stretch it comes nearest at 1.96 eV, where ε is 2.1 + 23i across c and −1.4 + 24i along c."]}, "run_times": {"this_property": ["r²SCAN single point with independent-particle optics (8 atoms, 864 k-points, 71 empty bands, spin-polarised): 39 min on 4 vCPUs (AMD EPYC)."]}}